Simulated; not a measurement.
{"molecule": "SiClBr3", "what": "The cross section and rate for the ionisation of tribromochlorosilane by electrons, with its polarisability, in the gas", "formula": "Br3ClSi", "about": "Each species is calculated as one molecule in vacuum, in its lowest form found. Molecules are chosen to fill series, and some have never been made.", "series": ["The ions of MClBr3, in the gas", "The ions of SiBr3X, in the gas", "The ions of SiClX3, in the gas", "The ions of SiCl₄₋ₙBrₙ, in the gas", "The ions of SiClBrₙ, in the gas"], "method": {"structure": "The lowest form found of the neutral, a singlet, from starts that the learned potential OrbMol-v2 proposed. It was relaxed in ωB97X-D3(BJ), in PySCF.", "cross_section": "The binary-encounter-Bethe (BEB) model of Kim and Rudd (Phys. Rev. A 50, 3954), a formula with no fitted constant, on the binding and kinetic energies of Hartree–Fock orbitals from PySCF 2.15.1. Those are in def2-TZVP. The level with the largest share (94%) of the orbital that ωB97X-D3(BJ)'s ion lacks is moved to ωB97M-V's vertical ionisation energy, as is any that lies above that, and the others keep Hartree–Fock's energies, which are often too deep. The rates depend strongly on those levels, so they're rougher than the peak. It's the total over all the ions that a collision gives, but leaves out excitation followed by autoionisation. Orbitals of like energies are listed together. Atoms beyond Ne have that basis uncontracted, and SBKJC core potentials, after Huo and Kim (Chem. Phys. Lett. 319, 576). Ionisation from those cores is left out.", "on_G₀W₀'s_levels": "The same sum, on ωB97X-D3(BJ)'s orbitals in that basis, with their binding energies from PySCF's G₀W₀ (density-fitted, by analytic continuation), and with no level moved. Each estimates a band of the photoelectron spectrum, without spin–orbit coupling, though beyond about 20 eV a real band often breaks up into satellites. Levels that DFT puts deeper than 40 eV only keep DFT's energies, and are marked so. A level's make-up is Löwdin's, in the free atoms' orbitals.", "dipole_and_polarisability": "ωB97M-V without its VV10 term, in PySCF, with all electrons in x2c-TZVPPall and diffuse functions. The polarisability is the electronic part alone, from the dipole in small static fields."}, "checks_against_measurements": ["On 13 measured peak cross sections of main-group molecules (etchants, CO2 and halides of Si, Ga, Ge and Sn), BEB on Hartree–Fock's levels is off by a mean of 1.54 Å² (20.6%), and it misses the limits that were set beforehand (20% in values, 50% in their differences, and 85% of those with the right sign). Its mean signed error is -9.8%, and its largest is 3.71 Å². Its differences between related molecules are 38% off, and 10 of the 11 that are clearly not zero have the right sign. On those 13, BEB on G₀W₀'s levels is off by 22.7%, and misses the limits too. On 7 more (alcohols, oxides of nitrogen and C2H2), which are too few to judge, the two are off by 12.5% and 20.6%, or 16.1% and 19.5% with a rough value for SiMe4.", "The rates, and the cross sections away from the peak, aren't checked.", "On 240 measured photoelectron bands up to 20 eV, of 50 small closed-shell molecules with no metal (matched in order), G₀W₀ is off by a mean of 0.24 eV (1.6%) and at most 1.0 eV, which passes the limit of 3% that was set beforehand. On 58 measured first bands of closed shells, many with heavy atoms, G₀W₀ is off by a mean of 0.15 eV (1.3%) and at most 0.5 eV, which passes the limit of 3% that was set beforehand. Radicals' aren't checked.", "On 16 measured polarisabilities (of hydrides, halides, three metallocenes and OsO4), ωB97M-V is off by a mean of 0.31 Å³ (3.6%), which passes the limit of 6% that was set beforehand, as do its trends. Its mean signed error is -2.2%, and its largest is 0.93 Å³. Its differences between related molecules are 11% off, and 23 of the 23 that are clearly not zero have the right sign."], "vertical_ionisation_energy_eV": {"ωB97M-V": 10.82, "PBE0-D3(BJ)": 10.4, "r²SCAN-D4": 10.2, "B2GP-PLYP-D3(BJ)": 10.65, "CCSD(T)": 10.87}, "Hartree–Fock_orbitals_[binding_eV,kinetic_eV,electrons]": [[11.5, 19.5, 2, "moved to the ionisation energy"], [11.8, 19.7, 4], [12.5, 18.9, 6], [13.4, 20.9, 4], [15.2, 17.5, 4], [15.6, 19.7, 2], [19.1, 15.8, 2], [28.8, 13.5, 4], [29.5, 12.9, 2], [31.1, 12.5, 2]], "BEB_cross_section_Å²": {"12 eV": 0.222, "15 eV": 2.33, "20 eV": 6.66, "30 eV": 12.1, "50 eV": 16.0, "70 eV": 16.5, "100 eV": 15.6, "200 eV": 11.8, "500 eV": 6.64, "1000 eV": 3.95}, "its_peak": {"eV": 66, "Å²": 16.5}, "BEB_rate_coefficient_for_Maxwellian_electrons_m³_per_s": {"kT = 2 eV": {"value": 3.1e-16, "with_the_methods'_highest_and_lowest_ionisation_energies": [3.1e-16, 3.5e-16]}, "kT = 3 eV": {"value": 3.1e-15, "with_the_methods'_highest_and_lowest_ionisation_energies": [3.1e-15, 3.3e-15]}, "kT = 5 eV": {"value": 2.2e-14, "with_the_methods'_highest_and_lowest_ionisation_energies": [2.2e-14, 2.3e-14]}, "kT = 10 eV": {"value": 1.2e-13, "with_the_methods'_highest_and_lowest_ionisation_energies": [1.2e-13, 1.2e-13]}}, "on_G₀W₀'s_levels": {"G₀W₀_levels_[binding_eV,kinetic_eV,electrons,make-up]": [[10.9, 19.8, 2, "100% Br 4p"], [11.2, 20.2, 4, "88% Br 4p"], [11.9, 19.2, 6, "87% Br 4p"], [12.6, 20.8, 4, "56% Cl 3p, 42% Br 4p"], [14.3, 17.2, 4, "54% Br 4p, 20% Si 3p"], [14.7, 19.7, 2, "46% Cl 3p, 30% Br 4p"], [17.7, 15.6, 2, "33% Br 4p, 25% Si 3s"], [24.7, 13.7, 4, "86% Br 4s"], [25.2, 13.8, 2, "51% Br 4s, 33% Cl 3s"], [26.5, 11.8, 2, "49% Cl 3s, 26% Br 4s"]], "BEB_cross_section_Å²": {"12 eV": 0.396, "15 eV": 3.14, "20 eV": 7.96, "30 eV": 13.9, "50 eV": 18.0, "70 eV": 18.3, "100 eV": 17.2, "200 eV": 12.9, "500 eV": 7.19, "1000 eV": 4.26}, "its_peak": {"eV": 63, "Å²": 18.4}, "BEB_rate_coefficient_for_Maxwellian_electrons_m³_per_s": {"kT = 2 eV": 4.2e-16, "kT = 3 eV": 3.9e-15, "kT = 5 eV": 2.7e-14, "kT = 10 eV": 1.4e-13}, "agreement": "Its first level, at 10.95 eV, is within 1% of ωB97M-V's vertical ionisation energy without its spin–orbit shift. Its peak is 11% above that on Hartree–Fock's levels, and its rate at kT = 3 eV is 28% above theirs."}, "in_ωB97M-V": {"dipole_moment_D": 0.13, "mean_polarisability_Å³": 14.9}, "atoms_in_ωB97X-D3(BJ)_Å": "Si 0.000 0.000 0.000; Cl -0.160 1.494 -1.353; Br -1.210 0.476 1.750; Br 2.089 -0.214 0.587; Br -0.708 -1.859 -0.892", "run_times": ["ωB97X-D3(BJ) relaxations of a neutral species, with its vibrations, and its single points in four functionals and with spin–orbit coupling, and its ions at that structure, its Hartree–Fock orbitals and its dipole in small fields, in PySCF (5 atoms): 345 s on 8 vCPUs (Intel Xeon).", "ωB97X-D3(BJ) single points of a neutral and its cation, with the neutral's Hartree–Fock orbitals and G0W0 levels, in PySCF (5 atoms): 94 s on 4 vCPUs (AMD EPYC)."]}